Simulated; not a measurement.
{"formula": "Gd6TcO12", "space_group": "R-3", "property": "Mössbauer parameters", "of": {"nucleus": "155Gd"}, "method": {"name": "r²SCAN", "program": "dft", "known_error": "In our tests its isomer shifts missed 17 measured ones by 0.02 mm/s on average, of a range of 0.7."}, "notes": ["The parameters are for atoms at rest. Velocities are for the γ ray of 86.5 keV. The coupling is eQVzz, for the ground level's tabulated quadrupole moment Q of +1270 mb (Stone, IAEA, INDC(NDS)-0833, 2021).", "The isomer shift is against a source in SmPd₃, from the density at the nucleus by a straight line that is fitted to the measured shifts of 17 sites. Thirteen of those sites are in closely related silicides, and none is in an oxide. In our tests on three metals, Vzz was 0.4 to 1.6 times the measured one.", "Spin–orbit coupling is left out, which can move the gradients at and beside Gd. In our tests it moved some heavy elements' by next to nothing, and Bi's in Bi₂Se₃ by over half.", "The gradients are those of the magnetic state, whose order, uneven filling of the orbitals or slight distortion can give a site a gradient or an asymmetry that the structure's symmetry forbids.", "The remaining notes are on the crystal's structure and ground state.", "r²SCAN can choose the wrong magnetic order, or give one to a crystal that really has none."], "caution": "The crystal's structure or ground state is in some doubt; see the notes after the results.", "structure": {"cell": {"a": 9.878, "c": 9.459}, "sites": [["Gd", "18f", 0.0448, 0.2561, 0.6455], ["Tc", "3a", 0, 0, 0], ["O", "18f", 0.0346, 0.2247, 0.4018], ["O", "18f", 0.04, 0.1823, 0.8908]], "relaxed_in": "r²SCAN", "starting_structure": "a guess, made by putting other elements into another crystal's structure, and relaxing or resizing it with learned potentials"}, "values": {"sites": {"Gd": {"isomer_shift_mm_per_s": 0.52, "quadrupole_coupling_mm_per_s": -11.19, "Vzz_1e21_V_per_m2": -25.4, "asymmetry": 0.41, "Vzz_axis": "towards a neighbouring O"}}}, "ground_state": {"method": "r²SCAN", "program": "dft", "energy_above_hull_meV_per_atom": 7, "magnetic_order": "ferrimagnetic", "kind_of_order_is_decided_in_this_method": false}, "notes_on_the_results": {"notes": ["No hyperfine field is given, since in our tests at Eu and Gd its contact part was 3 to 8 times the whole measured field.", "The remaining notes are on the crystal's structure and ground state.", "The magnetic order is undecided, since the lowest states are too close to rank with confidence.", "Without a U, the gap in r²SCAN of a compound with moments on an open d shell can be several times too narrow."]}, "run_times": {"this_property": ["r²SCAN single point with electric field gradients (19 atoms, 160 k-points, spin-polarised): 38 s on 16 vCPUs (AMD EPYC)."]}}